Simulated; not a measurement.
{"formula": "C28H36S2", "space_group": "P-1", "property": "effective masses", "method": {"name": "r²SCAN+rVV10 without spin–orbit coupling or phonons, as the bare bands' conductivity masses, averaged over each edge's carriers at 300 K", "program": "The DFT code and BoltzTraP2 26.3.1"}, "notes": ["A carrier's mass is the harmonic mean over directions.", "The distance to the next band is the least at one k-point, among the states within 0.1 eV of the edge.", "A density-of-states mass gives the effective density of states at 300 K, and can lie under the conductivity mass where a band isn't parabolic.", "Coordinates of k are in the reciprocal axes of the conventional cell.", "The remaining notes are on the crystal's structure and ground state.", "In a crystal of molecules, the gap in r²SCAN+rVV10 was typically 35 to 45% narrower than by G₀W₀ in our tests."], "values": {"electron_mass_mₑ": 3.2, "electron_masses_by_direction_mₑ": {"at 3° from a": 1.2, "at 20° from c": 11, "at 11° from the normal to the ac plane": 20}, "electron_density_of_states_mass_mₑ": 3.6, "effective_density_of_conduction_states_at_300_K_per_cm3": 1.7e+20, "conduction_bottom_at": "zone-boundary point k = (0.5, 0.5, 0.5)", "distance_to_the_next_conduction_band_eV": 0.68, "hole_mass_mₑ": 5.7, "hole_masses_by_direction_mₑ": {"at 7° from a": 2.3, "at 12° from the normal to the ab plane": 13, "normal to the ac plane": 48}, "hole_density_of_states_mass_mₑ": 5.1, "effective_density_of_valence_states_at_300_K_per_cm3": 2.8e+20, "valence_top_at": "zone-boundary point k = (0.5, 0, 0.5)", "distance_to_the_next_valence_band_eV": 0.4}, "structure": {"cell": {"a": 6.567, "b": 9.142, "c": 10.194, "alpha": 76.42, "beta": 76.09, "gamma": 71.35}, "sites": [["C", "2i", 0.009, 0.2128, 0.0318], ["C", "2i", 0.0296, 0.7832, 0.506], ["C", "2i", 0.0788, 0.4555, 0.0423], ["C", "2i", 0.1199, 0.2904, 0.0767], ["C", "2i", 0.1324, 0.615, 0.5694], ["C", "2i", 0.1469, 0.7003, 0.0506], ["C", "2i", 0.1448, 0.2013, 0.5755], ["C", "2i", 0.1919, 0.537, 0.0897], ["C", "2i", 0.2364, 0.0336, 0.645], ["C", "2i", 0.3077, 0.6003, 0.65], ["C", "2i", 0.3533, 0.4761, 0.1755], ["C", "2i", 0.3956, 0.0179, 0.7375], ["C", "2i", 0.4021, 0.4317, 0.7165], ["C", "2i", 0.43, 0.5874, 0.2001], ["H", "2i", 0.0047, 0.5658, 0.6375], ["H", "2i", 0.0407, 0.1448, 0.4131], ["H", "2i", 0.0414, 0.0867, 0.0604], ["H", "2i", 0.075, 0.277, 0.6536], ["H", "2i", 0.0997, 0.9893, 0.7057], ["H", "2i", 0.1575, 0.8326, 0.4378], ["H", "2i", 0.2019, 0.5434, 0.4882], ["H", "2i", 0.2407, 0.2239, 0.1403], ["H", "2i", 0.2382, 0.674, 0.7294], ["H", "2i", 0.2778, 0.2451, 0.5074], ["H", "2i", 0.2691, 0.386, 0.7818], ["H", "2i", 0.3157, 0.9586, 0.567], ["H", "2i", 0.3217, 0.0947, 0.8141], ["H", "2i", 0.4123, 0.3534, 0.2178], ["H", "2i", 0.4394, 0.6454, 0.5821], ["H", "2i", 0.4442, 0.8982, 0.7932], ["H", "2i", 0.4732, 0.3574, 0.6374], ["H", "2i", 0.4562, 0.9516, 0.3212], ["S", "2i", 0.3069, 0.7728, 0.1169]], "relaxed_in": "r²SCAN+rVV10", "starting_structure": "a measured one from the Crystallography Open Database"}, "ground_state": {"method": "r²SCAN+rVV10", "program": "dft", "energy_above_hull_meV_per_atom": 76, "magnetic_order": "none"}, "notes_on_the_results": {"on_the_method": {"known_error": "We have no test on crystals of molecules or on bands as narrow as its electrons' and holes', whose masses depend strongly on the functional, and whose real carriers often hop as small polarons."}}, "run_times": {"this_property": ["r²SCAN+rVV10 single point with band energies, 5 runs (66 atoms, 18 k-points): from 13 s (bands at 44 k-points) to 44 s (bands at 320 k-points) on 16 vCPUs (AMD EPYC), summing to 2.4 min.", "BoltzTraP2, band interpolation and Boltzmann transport (66 atoms, 3 bands, 239 irreducible k-points): 6 s on 4 vCPUs (AMD EPYC).", "Together these used 39 vCPU-minutes."]}}